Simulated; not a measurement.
{"material": "amorphous Zr₃₂Ge₅Te₆₃ oxide", "nominal_atomic_percent": {"Ge": 1.67, "O": 66.67, "Te": 21.0, "Zr": 10.67}, "how_its_cells_were_made": "The learned potential PET-MAD-S 1.6 cooled 6 melts of about 100 atoms (starting temperature 3500 to 4100 K) at 77 to 89 K/ps, with its pressure corrected to DFT's, to 45% of their starting temperature, and then to 300 K in a few ps. VASP, in r²SCAN+rVV10 without spin, then relaxed each glass's atoms and volume at 0 K. Springs kept the hot anions from pairing. So fast a quench leaves more disorder than a real glass has, and the composition may really crystallise or unmix.", "cell": "Number 5 of 6. One cell's values scatter about the glass's.", "atoms_in_the_cell": {"Ge": 1, "O": 66, "Te": 21, "Zr": 11}, "structure": {"method": "A learned potential's quench, last relaxed in r²SCAN+rVV10 by our DFT code.", "cubic_cell_side_angstrom": 11.498, "positions_angstrom": {"Ge": [[10.28, 0.08, 3.34]], "O": [[10.94, 8.72, 5.27], [7.24, 6.49, 11.08], [10.02, 8.24, 7.81], [2.43, 8.97, 6.72], [9.95, 6.26, 4.26], [6.37, 5.4, 8.7], [6.26, 5.46, 5.87], [11.23, 3.49, 0.79], [9.04, 11.04, 8.95], [8.21, 8.45, 3.63], [6.27, 8.09, 9.04], [5.38, 1.27, 4.38], [5.29, 5.85, 1.27], [10.47, 11.5, 5.15], [9.31, 3.12, 10.0], [11.12, 1.66, 8.11], [3.37, 7.9, 1.3], [2.41, 5.91, 6.36], [0.51, 4.26, 9.35], [11.4, 10.63, 7.38], [6.12, 3.7, 10.79], [3.01, 5.8, 9.32], [1.69, 11.36, 9.64], [8.88, 3.01, 7.05], [8.76, 0.42, 2.52], [0.93, 7.01, 8.6], [11.07, 9.48, 10.2], [2.13, 11.4, 5.45], [10.69, 1.08, 10.97], [4.66, 3.51, 2.02], [5.73, 8.77, 0.2], [4.67, 6.93, 7.11], [10.7, 6.67, 10.45], [7.18, 3.48, 3.29], [9.48, 7.62, 1.5], [0.32, 2.43, 5.17], [5.32, 0.29, 2.03], [0.85, 7.82, 2.49], [3.12, 1.1, 1.03], [1.08, 4.93, 4.12], [6.4, 10.95, 7.91], [7.16, 10.95, 4.52], [3.98, 3.25, 4.98], [4.27, 1.84, 9.3], [4.09, 5.72, 3.77], [7.62, 5.84, 2.8], [1.88, 3.1, 2.21], [11.38, 1.27, 2.71], [10.67, 9.99, 2.79], [7.0, 1.16, 10.08], [5.58, 9.09, 2.89], [2.18, 10.08, 0.82], [8.48, 4.38, 0.51], [6.88, 2.15, 1.17], [2.72, 3.68, 11.24], [4.53, 10.03, 5.4], [8.36, 1.87, 4.72], [4.4, 10.87, 10.8], [3.28, 10.71, 3.06], [9.8, 3.85, 3.17], [3.18, 8.83, 9.49], [11.27, 4.7, 6.62], [4.31, 3.72, 7.37], [2.29, 1.91, 7.36], [6.42, 2.42, 6.61], [9.14, 5.3, 8.6]], "Te": [[9.66, 2.54, 0.32], [0.59, 5.99, 5.57], [7.23, 10.78, 9.52], [5.54, 7.25, 10.61], [4.66, 1.87, 6.08], [3.73, 1.09, 2.87], [2.7, 9.69, 4.96], [9.84, 8.15, 9.74], [8.08, 1.45, 6.48], [6.25, 9.36, 4.63], [1.59, 8.32, 0.81], [3.41, 10.71, 9.2], [9.99, 9.76, 6.47], [8.6, 4.78, 4.24], [5.55, 1.91, 11.14], [1.66, 2.34, 0.46], [3.68, 5.14, 2.0], [7.68, 7.64, 2.0], [1.2, 5.84, 10.1], [6.56, 6.7, 7.38], [3.03, 3.13, 8.65]], "Zr": [[10.48, 8.11, 3.3], [4.27, 5.14, 5.68], [4.28, 9.89, 1.25], [0.19, 3.17, 3.35], [2.81, 7.44, 7.98], [10.39, 3.75, 8.2], [11.11, 11.46, 9.45], [7.9, 4.77, 10.02], [0.65, 1.02, 6.41], [7.1, 1.3, 3.12], [6.69, 4.26, 1.5]]}}, "density": {"method": "The volume that VASP's r²SCAN+rVV10 gave after the learned potential's quench.", "known_error": "It was 4% from the measured density (root mean square) in 45 oxide glasses and dense films.", "g_per_cm3": 5.26}, "thermal_conductivity": {"method": "Calculated by the harmonic theory of Allen and Feldman, in r²SCAN+rVV10 without spin, by our plane-wave PAW DFT code. That relaxed the cell's atoms again at its volume, to 0.003 eV/Å, and found its force constants by perturbation theory, at 500 eV and Γ. They were interpolated to 4×4×4 wavevectors, with the long-ranged forces of the Born charges. A mode's diffusivity sums its couplings to the others by the heat flux, and we gave that sum's delta function a Gaussian's standard deviation of 0.98 meV, which is four spacings of the lower half of the modes. The modes have Bose–Einstein statistics, and the structure is frozen at every temperature. Anharmonicity, the long free paths of sound waves, any electrons' heat and a film's interfaces are left out.", "known_error": "It usually reads low, and it failed its check on films. For about 55 bulk oxide glasses at room temperature, it gave a median 0.8 of the measured value, and 0.65 to 1.1 for eight in ten. About a quarter of those were measured as diffusivities, which we multiplied by our own heat capacities. For 19 oxide and nitride films the median was 0.8 too, but that range was 0.5 to 1.6, and it predicted the changes between one laboratory's films no better than assuming none. In–Zn and In–Ga–Zn oxides read 0.45 to 0.75, and no oxide of Hf or Zr could be checked. Other temperatures are nearly unchecked, and the cold values can be much lower still, as Si₃N₄'s was at 100 K.", "at_300_k_w_per_m_k": 0.572, "along_x_y_and_z_at_300_k_w_per_m_k": [0.564, 0.591, 0.56], "by_temperature_w_per_m_k": {"100 K": 0.319, "150 K": 0.416, "200 K": 0.485, "250 K": 0.535, "300 K": 0.572, "400 K": 0.619, "500 K": 0.646, "600 K": 0.662}}, "dielectric_response": {"method": "Perturbation theory in r²SCAN+rVV10 by our DFT code, on a shifted 2×2×2 mesh, with the ions' part from the harmonic modes at Γ. One soft mode can dominate that part in a cell.", "known_error": "These weren't themselves checked against measurements. In 356 oxide cells both constants were a median 2% above those of a method in VASP, whose static constant erred by about 25% against measured oxides. That one was 1.6 to 1.8 times too high for five of nine films with much La or Zr, and only 0.4 to 0.6 of the four highest measured constants, those of Nb₂O₅, SrTa₂O₆, LaLuO₃ and a bismuth borate.", "electronic_dielectric_constant": 4.32, "static_dielectric_constant": 17.3, "mean_born_charges_e": {"Ge": 3.95, "O": -2.25, "Te": 4.09, "Zr": 5.36}}, "run_times": ["r²SCAN+rVV10 relaxation, perturbation theory with a field and Allen–Feldman sums in our DFT code (99 atoms): 853 s on 16 vCPUs (Intel Xeon)."]}